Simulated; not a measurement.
{"material": "amorphous Sc₂O₃ on InGaAs₂", "family": "amorphous oxides melted in DFT on cubic channels", "design": {"channel": "InGaAs2", "host": "Sc", "guest": null, "share": 0.3, "nitrogen": 0}, "what": "band alignment of amorphous Sc₂O₃ and InGaAs₂(001), as the mean of 3 stacks", "method": "A stack is periodic, with two abrupt interfaces on InGaAs₂(001), and has no native oxide, interlayer or hydrogen. No fixed charge is added. Both of the channel's faces end in Ga and In. The insulator has just enough extra anions to take the electrons of the faces' cut bonds. The channel is an unstrained, ordered cell of eight atoms, and not a random alloy. The insulator was first melted and quenched between the faces by the learned potential PET-MAD. It was melted again by Langevin dynamics in r²SCAN (420 eV, Γ point, steps of 3 fs, every mass set to 25 u), for 3.6 ps at 4500 K, and cooled over 8.1 ps. The channel was held as the potential had left it, and its outer three planes were freed below 1100 K. Then r²SCAN relaxed it for up to about eight steps at one k-point, with the channel's inner planes held, and lined up the two sides by the potentials at their atoms. The insulator's edges are medians over 5 cells of the glass alone, which PET-MAD quenched and r²SCAN relaxed. They are from PBE0 with 1/ε∞ of exact exchange, in one snapshot of PET-MAD's zero-point and 300 K vibrations. The channel's edges are HSE06's at r²SCAN's lattice, with the valence edge raised as spin–orbit coupling raises r²SCAN's. The code is our DFT code, but for the channel's lattice and spin–orbit shift and the glass's ε∞, which are VASP's. VASP is version 6.6.1, in our patched build r9 for the channel, and our patched build r10 for the permittivity. Stacks and cells of the glass are tested by their structures, with limits of our own, and those that fail are left out of the means. A stack fails if an atom of its insulator ended over 2 Å inside the channel, if no chain of bonds leads through its insulator, if it holds a molecule of N₂, or if it partly crystallised. A cell of the glass fails for either of the last two reasons, and also counts as partly crystallised if neighbouring cations' bond-order vectors q₆ overlap by over 0.5 on average. One with a bond between two anions is also run in r²SCAN on 2×2×2 k-points, and fails unless it has a gap of at least 0.5 eV there. Any that fail several tests are counted under only one. The method's own check against measurements was made without these tests. In 1 of the 5 cells of the glass that count, the conduction edge passes over a different number of empty levels in the snapshot than at rest, so its shift with the vibrations is partly a change of level. PET-MAD gives forces in two ways, as the gradient of its energy and by a quicker direct prediction, which needn't agree with it. The glass alone was quenched with the gradient. The stacks, and the glasses in the method's own check against measurements, were quenched with the direct forces. On average, the middles of the stacks' films are 87% as dense as the glass. The optical permittivity is from r²SCAN in VASP.", "check_against_measurements": {"summary": "This method failed its check, on eight pairs whose measured values were already known, all by internal photoemission in one group. The insulator's conduction edge over the channel's valence edge was 0.46 eV off about its mean miss (root mean square), where 0.35 was asked. The same stacks gave about 0.6 without the DFT melt, and one value for every pair would give 0.22. The edge lay 0.4 eV too low on silicon, on average, with ZrO₂'s 0.9 eV too low, and 0.4 eV too high on Ge and GaAs. Barriers for holes weren't scored. The channel's gap, which the barrier for electrons subtracts, is unchecked, as are the density, the permittivity and the bonds.", "properties": {}}, "caveats": ["The channel's faces keep much of the shape that the potential gave them. In trials, about three quarters of silicon's bonds to the insulator outlasted the DFT melt, and a third of Ge's and GaAs's. A silica-rich glass may melt only in part, as half or more of a silica layer's bonds outlasted it too.", "A stack has a gap if r²SCAN gives it over 0.3 eV at its one k-point. The others are averaged in, and the mean is unsound if they are the majority.", "By our own rule, a cell is partly crystallised if its cations' strongest Bragg peak is over half a perfect crystal's. Glassy ones have 0.15 to 0.4 of it, and some lie between.", "The hybrid's gaps of these glasses can miss those of real films by about 2 eV either way. Silica's is 9.9 eV against a measured 8.9 (Afanas'ev and Stesmans, 2000)."], "percent_of_stacks_with_a_gap": 100.0, "channel_gap_ev": 0.52, "values": {"electron_barrier_ev": null, "hole_barrier_ev": null, "insulator_gap_ev": 5.801, "density_g_cm3": 3.718, "optical_permittivity": 4.258}, "standard_errors_of_sampling": {"electron_barrier_ev": null, "hole_barrier_ev": null, "insulator_gap_ev": 0.154, "density_g_cm3": 0.042, "optical_permittivity": 0.049}, "standard_deviation_between_stacks_ev": null, "with_the_glass_edges_from": {"r2scan": {"electron_barrier_ev": null, "hole_barrier_ev": null}, "hse06": {"electron_barrier_ev": null, "hole_barrier_ev": null}, "dielectric_dependent_pbe0_at_rest": {"electron_barrier_ev": null, "hole_barrier_ev": null}}, "tests_of_the_structures": {"stacks": {"calculated": 4, "passed": 3, "with_an_atom_inside_the_channel": 1}, "cells_of_the_glass": {"calculated": 6, "passed": 5, "partly_crystallised": 1}}, "without_the_dft_melt": {"electron_barrier_ev": null, "hole_barrier_ev": null}, "definitions": "The barrier for holes is the channel's valence edge less the insulator's, and that for electrons is the insulator's conduction edge less the channel's. By our own rule, the glass's valence edge passes over one filled level for every 20 anions, which in oxides usually puts it 0.2 to 0.7 eV under the highest, and with nitrogen can put it further. Its conduction edge passes over up to as many empty levels that are spread over fewer than ten atoms.", "notes_on_the_results": {"why_null": "Values of electron_barrier_ev, hole_barrier_ev and standard_deviation_between_stacks_ev that aren't known to be sound are left out."}, "run_times": ["r²SCAN and HSE06 on the channel's crystal in our DFT code (8 atoms): 279 s on 16 vCPUs (AMD EPYC).", "melt and quench of the insulator on the channel with PET-MAD, 4 runs (245 atoms): 587 to 1,007 s each on 16 vCPUs (AMD EPYC, Intel Xeon).", "r²SCAN dynamics of the stack in our DFT code, 156 runs (245 atoms): 959 to 4,253 s each on 16 vCPUs (AMD EPYC, Intel Xeon).", "r²SCAN relaxation of the stack in our DFT code, 8 runs (245 atoms): 270 to 1,103 s each on 16 vCPUs (AMD EPYC, Intel Xeon).", "melt, quench and vibrations of the glass with PET-MAD, on its energy's gradient, 6 runs (105 atoms): 5,042 to 5,521 s each on 4 vCPUs (AMD EPYC).", "r²SCAN relaxation of the glass in our DFT code, 6 runs (105 atoms): 100 to 505 s each on 16 vCPUs (AMD EPYC, Intel Xeon).", "levels of the glass in our DFT code, once with HSE06 and twice with dielectric-dependent PBE0, 6 runs (105 atoms): 187 to 273 s each on 16 vCPUs (AMD EPYC)."]}